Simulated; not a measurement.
{"kind": "a ferroelectric domain wall's energy and its barrier to moving", "material": "CuI", "phase": "wurtzite (P6₃mc), whose non-polar parent has flat hexagonal layers. That phase is assumed, and needn't be the stable one, nor switch in practice", "condition": "a bulk crystal strained across its polar axis, by +3% in both directions, with c relaxed, as in a film", "wall": "180° wall on (11-20), the armchair inversion boundary", "method": "Plane-wave PAW DFT at 0 K, with no applied field and no zero-point energy, in our DFT code, whose builds are named with the runs below. The main method is r²SCAN+rVV10, on whose forces the structures were relaxed. The periodic cell has 60 sites and two walls, and is 33 Å long. Its first two vectors are the single domain's, and its third was free, under that domain's own stress, so that the energies are enthalpies. The two domains were joined at a plane and relaxed, from 3 starts. The learned potential PET-MAD then relaxed 15 shaken or shifted copies of one wall, and found no other low form that passed our tests. The step is a climbing elastic band of 9 images, on which one wall moves by 2.17 Å to its next like place, everywhere at once. PET-MAD relaxed 4 starting paths, and DFT 2 of them, with steps that the potential proposed. All that was done again in r²SCAN and PBEsol, each from its own relaxed crystal. The values in LDA and HSE06 are single points on the main method's structures, stretched to each one's own lattice, which tend to agree better than separate relaxations would. Our DFT code's energies are on a 3×3×1 k-mesh through Γ, where the relaxations had it shifted, at a cutoff of 450 eV (360 in HSE06). Its search for lower electronic states was on for each of those points, which were closed shells, without spin. A real wall moves far more easily, by small nuclei and with the help of heat.", "numerical_checks": "In a few early wurtzites and PbTiO₃, VASP's wall energies and barriers on the same structures lay within 3% of these. In 19 walls a search three times as wide changed no energy by over 0.1%, and lowered no barrier by over 3.4 mJ/m² (7%). In short cells of 17 wurtzites and PbTiO₃ the RPA's wall energies lay 3 to 14% over r²SCAN's, and its barriers within 9%. In AgI, CuI and CuBr its energies were 25 to 290% higher, and its barriers up to 41%. In nine fluorites its energies lay within 3%, but for the Pbca wall's, which were about 10 mJ/m² (35 to 71%) lower, and its barriers were up to 54% higher. In longer cells GaN's values moved by under 1%, and the energy and barrier of PbTiO₃'s 90° wall by 1.5 and 11%.", "series": ["The 180° wall on (11-20), the armchair inversion boundary, in bulk CuI that is strained across its polar axis, changing the biaxial strain"], "lab_check": "No measured barrier or binding energy was found, nor any directly measured wall energy, so those are unchecked. The main method met five of six marks on walls' structure and gap, which were set beforehand. At GaN's (10-10) wall one domain's Ga layers lie 7.5 pm along c from the other's N layers, against a measured 8 ± 1 (7% less), and the wall expands by 4.7 pm, against 0 ± 4, which is the miss (1.7% of the planes' spacing; Labat et al., doi:10.1021/acsnano.5b03857). That plane is lower than (11-20), as is seen. The gap there is unchanged within 0.4%, where luminescence suggests a fall of 0.55% (arXiv:1607.04036). That met its mark only barely, so small changes of a gap shouldn't be trusted. In GaN with 31% Sc, the steps between facing columns are 2% larger for the metals, and 15% smaller for N, than those imaged in a film that its authors modelled at that share (arXiv:2312.08645).", "wall_energy_mJ_per_m2": {"r²SCAN+rVV10": 37.9, "r²SCAN": 41.9, "PBEsol": 42.4, "LDA": 51.7, "HSE06": 79.0}, "barrier_to_one_step_mJ_per_m2": {"r²SCAN+rVV10": 61.2, "r²SCAN": 52.2, "PBEsol": 66.3, "LDA": 78.4, "HSE06": 25.3}, "agreement": "The methods agree on the sign of the wall's energy, and span 52% of the largest value. The methods agree on the sign of the barrier, and span 68% of the largest value.", "frame": "The wall lies in the xy plane, with the domain A above it and B below, and a step moves it upwards, so that B grows. From the non-polar parent, A's cations are shifted against its anions towards +x, and B's towards −x, and at a 90° wall both towards +z as well. A row is a line of atoms along x.", "in_r²SCAN+rVV10": {"single_domain": {"lattice_Å": {"a": 4.337, "c": 6.812}, "tensile_stress_GPa": {"a": 2.3, "c": 0.0}, "change_of_polarisation_as_the_wall_passes_by_Berry_phases_µC_per_cm2": 49.4}, "expansion_across_the_wall_pm": -6, "offset_of_A's_cation_lattice_from_B's_along_x_and_y_pm": [186, 0], "rows_across_the_wall": {"columns": "element, height above the wall (Å), shift along x (Å) from the middle of its three anions in the basal plane and the two along c", "rows": ["Cu -7.6 -0.801", "Cu -7.6 -0.801", "Cu -5.4 -0.800", "Cu -5.4 -0.800", "Cu -3.3 -0.796", "Cu -3.3 -0.796", "Cu -1.1 -0.880", "Cu -1.1 -0.880", "Cu 1.1 0.881", "Cu 1.1 0.881", "Cu 3.3 0.795", "Cu 3.3 0.795", "Cu 5.4 0.801", "Cu 5.4 0.801", "Cu 7.6 0.800", "Cu 7.6 0.800"]}, "bonds_and_charges": {"about": "An ion's neighbours are the counter-ions within 1.27 times the mean of its three shortest bonds.", "in_a_domain": {"Cu": {"ions_by_number_of_neighbours": {"4": 2}, "shortest_mean_longest_bond_Å": [2.606, 2.623, 2.629], "least_and_most_Bader_charge": [0.38, 0.38]}, "I": {"least_and_most_Bader_charge": [-0.38, -0.38]}}, "within_2.9_Å_of_the_wall": {"Cu": {"ions_by_number_of_neighbours": {"4": 4}, "shortest_mean_longest_bond_Å": [2.596, 2.643, 2.681], "least_and_most_Bader_charge": [0.37, 0.37]}, "I": {"least_and_most_Bader_charge": [-0.37, -0.37]}}, "the_same_at_the_top_of_the_step": {"Cu": {"ions_by_number_of_neighbours": {"3": 1, "4": 5}, "shortest_mean_longest_bond_Å": [2.556, 2.624, 2.702], "least_and_most_Bader_charge": [0.37, 0.4]}, "I": {"least_and_most_Bader_charge": [-0.44, -0.36]}}}, "step": {"wall's_area_in_the_cell_Å2": 51.2, "images'_energies_meV": [0, 22, 122, 196, 107, 26, 115, 196, 123, 24, 0], "share_of_the_step's_dipole_by_formal_charges": [0.0, 0.01, 0.09, 0.26, 0.45, 0.5, 0.56, 0.74, 0.9, 0.99, 1.0], "furthest_move": "Cu, by 1.87 Å", "order": "The cell's 2 moving rows go one after another."}}, "in_r²SCAN": {"lattice_Å": {"a": 4.371, "c": 6.862}, "tensile_stress_GPa": {"a": 2.2, "c": 0.0}, "change_of_polarisation_as_the_wall_passes_by_Berry_phases_µC_per_cm2": 48.7}, "in_PBEsol": {"lattice_Å": {"a": 4.313, "c": 6.754}, "tensile_stress_GPa": {"a": 2.4, "c": 0.0}, "change_of_polarisation_as_the_wall_passes_by_Berry_phases_µC_per_cm2": 50.2}, "band_edges": {"about": "On the k-mesh, with the potentials lined up in the middles of the domains.", "r²SCAN+rVV10": {"gap_of_a_single_domain_eV": 1.653, "gap_of_the_cell_with_walls_eV": 1.653, "shifts_of_its_valence_and_conduction_edges_eV": [-0.05, -0.05]}, "HSE06": {"gap_of_a_single_domain_eV": 2.598, "gap_of_the_cell_with_walls_eV": 2.571, "shifts_of_its_valence_and_conduction_edges_eV": [-0.04, -0.06]}}, "structure_in_r²SCAN+rVV10": {"about": "The atoms within 5.5 Å of the plane where the domains were joined, in Å.", "cell": [[6.812, 0.0, 0.0], [0.0, 7.512, 0.0], [0.0, 3.755, 32.404]], "atoms": ["Cu -0.883 2.369 -5.382", "Cu 2.523 4.893 -5.382", "I -0.083 4.876 -5.398", "I 3.323 2.386 -5.398", "Cu -0.881 6.146 -3.244", "Cu 2.525 1.116 -3.244", "I -0.082 1.121 -3.210", "I 3.324 6.142 -3.210", "Cu -0.918 2.268 -0.948", "Cu 2.488 4.995 -0.948", "I -0.097 4.815 -1.107", "I 3.309 2.448 -1.107", "Cu 1.005 6.025 0.947", "Cu 4.411 1.239 0.947", "I 0.183 1.059 1.108", "I 3.589 6.204 1.108", "Cu 0.966 2.390 3.246", "Cu 4.372 4.873 3.246", "I 0.167 4.877 3.208", "I 3.573 2.386 3.208", "Cu 0.970 6.127 5.377", "Cu 4.376 1.136 5.377", "I 0.170 1.121 5.402", "I 3.576 6.142 5.401"]}, "run_times": ["r²SCAN+rVV10 relaxation of the unit cell in our DFT code, with starts or steps proposed by the learned potential PET-MAD, and its Berry phases, 2 runs (4 atoms): 41 to 59 s each on 8 vCPUs (AMD EPYC).", "r²SCAN+rVV10 relaxations and elastic bands of a clean wall in our DFT code, with starts or steps proposed by the learned potential PET-MAD (60 atoms): 3,145 s on 16 vCPUs (AMD EPYC 9755).", "r²SCAN+rVV10 single points in our DFT code, with a search for lower electronic states (60 atoms): 204 s on 16 vCPUs (AMD EPYC).", "LDA relaxation of the unit cell in our DFT code, with starts or steps proposed by the learned potential PET-MAD, and its Berry phases, 2 runs (4 atoms): 45 to 162 s each on 8 vCPUs (AMD EPYC, Intel Xeon).", "LDA single points in our DFT code, with a search for lower electronic states (60 atoms): 74 s on 16 vCPUs (AMD EPYC).", "HSE06 relaxation of the unit cell in our DFT code, with starts or steps proposed by the learned potential PET-MAD, 2 runs (4 atoms): 43 to 104 s each on 8 vCPUs (AMD EPYC, Intel Xeon).", "HSE06 single points in our DFT code, with a search for lower electronic states (60 atoms): 3,265 s on 16 vCPUs (AMD EPYC 9755).", "r²SCAN relaxation of the unit cell in our DFT code, with starts or steps proposed by the learned potential PET-MAD, and its Berry phases, 2 runs (4 atoms): 56 to 225 s each on 8 vCPUs (AMD EPYC, Intel Xeon).", "r²SCAN relaxations and elastic bands of a clean wall in our DFT code, with starts or steps proposed by the learned potential PET-MAD (60 atoms): 2,936 s on 16 vCPUs (Intel Xeon Platinum 8488C).", "r²SCAN single points in our DFT code, with a search for lower electronic states (60 atoms): 513 s on 16 vCPUs (AMD EPYC 9755).", "PBEsol relaxation of the unit cell in our DFT code, with starts or steps proposed by the learned potential PET-MAD, and its Berry phases, 2 runs (4 atoms): 56 to 235 s each on 8 vCPUs (AMD EPYC, Intel Xeon).", "PBEsol relaxations and elastic bands of a clean wall in our DFT code, with starts or steps proposed by the learned potential PET-MAD (60 atoms): 2,598 s on 16 vCPUs (Intel Xeon).", "PBEsol single points in our DFT code, with a search for lower electronic states (60 atoms): 186 s on 16 vCPUs (AMD EPYC)."]}